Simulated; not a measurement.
{"formula": "AlF3", "space_group": "Pm-3m", "property": "Seebeck coefficient against doping and temperature", "of": {"carriers": "electrons"}, "method": {"name": "Boltzmann equation at a constant relaxation time, on r²SCAN's bands with spin–orbit coupling", "program": "The DFT code and BoltzTraP2 26.3.1"}, "notes": ["BoltzTraP2 interpolated the bands from 108 k-points that symmetry leaves distinct, and misses further points near the edges by about 1 meV.", "Each mass is that of one parabolic band with as many electrons and the same conductivity or Seebeck coefficient.", "While one sign of carrier conducts, the coefficient depends on how the relaxation time changes with energy, and not on its length. The second set of values has scattering in proportion to the density of states, which in doped crystals missed measurements by more, nearly always falling short, and sometimes had the wrong sign.", "The highest power factor is sought among the dopings of 10¹⁷ to 10²¹ per cm³ that give the coefficient the carriers' own sign, and leave the Fermi level within 0.5 eV of the gap.", "Doping only moves the Fermi level in the static crystal's bands, which is crude at 10²¹ per cm³. Phonon drag and polarons are left out, and whether the crystal can be so doped or so heated isn't calculated.", "The remaining notes are on the crystal's structure and ground state.", "A real form can lie above another if it is made at high pressure or temperature. DFT can also misrank two forms, as r²SCAN puts rutile above anatase, and hcp Co above bcc.", "The gap of a halide in r²SCAN is typically 25 to 35% too narrow, by our tests."], "caution": "Some of these results are doubtful; see the notes after them.", "structure": {"cell": {"a": 3.596}, "sites": [["Al", "1a", 0, 0, 0], ["F", "3d", 0.5, 0, 0]], "relaxed_in": "r²SCAN", "starting_structure": "a calculated one from the Materials Project"}, "values": {"net_doping_per_cm3": [1e+18, 1e+19, 1e+20, 1e+21], "seebeck_coefficient_microvolt_per_K": {"300 K": [-421, -229, -77, null], "600 K": [-510, -314, -136, null], "900 K": [-563, -366, -180, null]}, "seebeck_coefficient_with_scattering_by_density_of_states_microvolt_per_K": {"300 K": [-373, -186, -52, null], "600 K": [-464, -269, -101, null], "900 K": [-516, -320, -139, null]}, "conductivity_over_relaxation_time_1e18_per_ohm_m_s": {"300 K": [0.049, 0.49, 4.8, null], "600 K": [0.049, 0.48, 4.8, null], "900 K": [0.048, 0.48, 4.7, null]}, "fermi_level_above_the_conduction_band_bottom_eV": {"300 K": [-0.06, 0.01, 0.13, null], "600 K": [-0.18, -0.05, 0.12, null], "900 K": [-0.31, -0.13, 0.09, null]}, "conductivity_mass_in_electron_masses": {"300 K": [0.57, 0.57, 0.58, null], "600 K": [0.58, 0.58, 0.59, null], "900 K": [0.59, 0.59, 0.6, null]}, "seebeck_mass_in_electron_masses": {"300 K": [0.57, 0.57, 0.57, null], "600 K": [0.57, 0.57, 0.57, null], "900 K": [0.57, 0.57, 0.58, null]}, "highest_power_factor_over_relaxation_time_1e10_W_per_m_K2_s": {"300 K": 3.2, "600 K": 8.9, "900 K": 16}, "doping_at_that_power_factor_per_cm3": {"300 K": 4e+19, "600 K": 1e+20, "900 K": 2e+20}, "seebeck_coefficient_at_that_power_factor_microvolt_per_K": {"300 K": -130, "600 K": -131, "900 K": -131}, "gap_of_these_bands_eV": 8.65}, "ground_state": {"method": "r²SCAN", "program": "dft", "energy_above_hull_meV_per_atom": 10, "magnetic_order": "none"}, "notes_on_the_results": {"notes": ["The bands have a gap of 8.65 eV, against a gap of 8.66 eV without spin–orbit coupling.", "Within 0.3 eV of their bottom, the conduction bands have minima at Γ (one valley).", "A null Seebeck coefficient at one doping is where the Fermi level would lie over 0.5 eV beyond the gap, which wasn't calculated.", "The remaining notes are on the crystal's structure and ground state.", "The crystal lies 10 meV per atom above another structure of this formula, a measured one (COD 1000467) in space group R-3c."], "on_the_method": {"known_error": "In our only tests with gaps over 1 eV in r²SCAN, on three oxides and TiCoSb, whose gaps reach 2.2 eV, it fell short of all 14 measured coefficients, typically by a third."}}, "run_times": {"this_property": ["r²SCAN+SOC single point with band energies, 3 runs (4 atoms, 256 k-points): from 5 s (bands at 8 k-points) to 9 s (bands at 96 k-points) on 4 vCPUs (AMD EPYC), summing to 21 s.", "BoltzTraP2, band interpolation and Boltzmann transport (4 atoms, 7 bands, 108 irreducible k-points): 9 s on 4 vCPUs (Intel Xeon).", "BoltzTraP2, band interpolation and search for valleys (4 atoms, 7 bands, 108 irreducible k-points): 4 s on 4 vCPUs (Intel Xeon).", "Together these used 2.3 vCPU-minutes."]}}